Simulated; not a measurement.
{"formula": "NdS2", "space_group": "P4/nmm", "property": "optical response and colour of a metal", "method": {"name": "r²SCAN", "program": "our DFT code", "known_error": "In our tests on 21 metals, its reflectance near 633 nm missed the measured one by 4 percentage points in the median, but by 19 to 28 in copper, TiN and AuAl₂, and in an earlier test by 38 in VN."}, "notes": ["The spectrum is that of independent particles, without local fields or spin–orbit coupling. The free electrons' damping isn't calculated, but taken as 0.1 eV. The transitions between bands are smeared by 0.1 eV, and their lifetimes, which would smooth peaks and dips, are left out.", "The 4f electrons of Nd are held in the core, so every transition from or to them is missing.", "The lowest plasmon is taken as the first energy at which ε₁ rises through zero with an ε₂ under 2, or under 5 if that zero is sharp. The strongest peak of energy loss can lie far higher.", "The remaining notes are on the crystal's structure and ground state.", "A real form can lie above another if it is made at high pressure or temperature. DFT can also misrank two forms, as r²SCAN puts rutile above anatase, and hcp Co above bcc.", "Nd is calculated as trivalent, with its 4f electrons held in the core, so their moment and levels are left out. Its PAW file is pslibrary's, regenerated with an added f projector that was set by agreement with VASP."], "caution": "The crystal's structure or ground state is in some doubt; see the notes after the results.", "values": {"unscreened_plasma_energy_of_free_electrons_eV": 5.08, "least_unscreened_plasma_energy_over_polarisations_eV": 0.23, "polarisation_of_plasmon_and_onset": "across c", "lowest_plasmon_eV": 2.39, "interband_onset_eV": null, "width_of_clear_window_above_plasmon_eV": 0.0, "reflectance_percent": {"450 nm": 13, "550 nm": 32, "633 nm": 53, "650 nm": 56}, "permittivity_at_633_nm": {"ε1": 0.75, "ε2": 1.5}, "dip_in_reflectance": {"wavelength_nm": 480, "reflectance_percent": 12}, "interband_ε2": {"0.5 eV": 2.2, "0.75 eV": 0.77, "1 eV": 0.72, "1.25 eV": 0.85, "1.5 eV": 0.98, "2 eV": 1.2, "3 eV": 1.6, "5 eV": 9.8}, "colour_CIELAB": {"L*": 64, "a*": 16, "b*": 34, "C*": 38}, "sunlight_absorbed_by_an_opaque_piece_percent": 49, "daylight_through_a_10_nm_film_percent": 73, "width_of_hyperbolic_range_eV": 1.82, "absorption_of_a_small_sphere_in_water_um2_per_um3": {"400 to 700 nm": 27, "700 to 1350 nm": 5.3}, "mean_interband_ε2_from_800_to_2500_nm": 0.93}, "structure": {"origin_choice": 2, "cell": {"a": 3.981, "c": 8.199}, "sites": [["Nd", "2c", 0.25, 0.25, 0.2739], ["S", "2a", 0.75, 0.25, 0], ["S", "2c", 0.25, 0.25, 0.6334]], "relaxed_in": "r²SCAN", "starting_structure": "a calculated one from the Materials Project"}, "ground_state": {"method": "r²SCAN", "program": "our DFT code", "energy_above_hull_meV_per_atom": 94, "magnetic_order_without_4f_moments": "none"}, "notes_on_the_results": {"notes": ["A reflectance is a flat surface's at normal incidence, and the colour is that of its mirror reflection in daylight. They and ε are means over polarisations. The film is free-standing, and the sunlight is AM1.5G. The sphere is far smaller than the wavelength, and a value for a range is a mean over photon energy. The dip is the lowest clear local minimum from 390 to 750 nm, and its place is only rough.", "The crystal is so anisotropic that the film is calculated from the whole tensor of ε, and not from its mean. The film's value is the daylight that passes through flat grains which are much wider than the wavelength, averaged over all their orientations, for unpolarised light that falls face on. A single crystal 10 nm thick would pass 65 to 83%, depending on its orientation. A film whose grains are far smaller than its thickness would pass 73%, by Bruggeman's effective medium. We haven't tested either model of the grains against a measured film, and grains of a size between them can give a value outside both.", "The free electrons' plasma energy is 5.08 eV (6.2 across c and 0.2 along c). The plasmon is given for light polarised across c, where the crystal conducts best. With the transitions between bands, the lowest plasmon lies at 2.39 eV, where that polarisation's ε₁ rises through zero and ε₂, with the free electrons' part, is 1.4. By axis, the lowest plasmons are: 2.39 eV across c and none under 8 eV along c.", "Up to 8 eV, the mean ε₂ of the transitions between bands has a local peak of 13 at 5.6 eV. For light polarised across c, the ε₂ of the transitions between bands is already over 1 at 0.3 eV, the lowest energy that is looked at, so no onset is given. But it falls under 1 higher up. Counting only energies below 5 eV, it stays there longest from 0.80 eV, and that stretch ends at 1.20 eV. It is over 1 at the plasmon, so no clear window, in which it would stay under 1, opens there.", "At 633 nm, by axis, ε is −3.3 + 1.8i across c and 8.8 + 0.89i along c. Depending on the polarisation, it reflects 66% across c and 25% along c, a contrast of 42 points by the unrounded values.", "Between 0.5 and 5 eV, a small sphere of it in water absorbs with its most prominent peak at 1.94 eV, where its cross-section for each volume is 78 μm² per μm³ and ε is −3.5 + 1.8i for the polarisation that absorbs most. The sphere's plasmon needs ε₁ near −3.5 and a small ε₂.", "From 0.3 eV, the lowest energy that is looked at, to 2.12 eV the crystal is hyperbolic: ε₁ is negative for one polarisation and positive for another, and in both larger in size than ε₂. The loss matters least at 0.98 eV, where ε is −34 + 4.9i across c and 8.0 + 0.40i along c. Its upper end is set by the negative ε₁, and just beyond it ε is −1.8 + 1.8i across c.", "The remaining notes are on the crystal's structure and ground state.", "The crystal lies 94 meV per atom above another structure of this formula, one from the Materials Project in space group P2_1/c."]}, "run_times": {"this_property": ["Our DFT code, r²SCAN single point with independent-particle optics (6 atoms, 486 k-points, 72 bands, k·p interpolation between the k-points): 34 s on 4 vCPUs (AMD EPYC)."]}}